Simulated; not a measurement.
{"formula": "HoZn", "space_group": "Pm-3m", "property": "Bader charges", "method": {"name": "r²SCAN, with Bader's analysis of the density", "program": "our DFT code", "known_error": "In our tests on ten compounds of lanthanides with 4f in the core, our DFT code's charge on the lanthanide was 0.03 to 0.08 e higher than VASP's, and no other element's differed by more."}, "notes": ["A Bader charge is not an oxidation state: in a salt it's usually smaller, and in an alloy it also counts how the atoms share the space.", "Our own script averages the atoms' charges, and gives any maximum of the density on a bond between two like atoms of a non-metal or metalloid to those atoms.", "Electrons between the atoms, as in an electride, count as an atom's unless the density has a maximum there.", "The remaining notes are on the crystal's structure and ground state.", "Ho is calculated as trivalent, with its 4f electrons held in the core, so their moment and levels are left out. Its PAW file is pslibrary's, regenerated with an added f projector that was set by agreement with VASP."], "values": {"mean_charges_e": {"Ho": 1.35, "Zn": -1.35}, "mean_basin_volumes_Å3": {"Ho": 18.4, "Zn": 25.5}}, "structure": {"cell": {"a": 3.526}, "sites": [["Ho", "1a", 0, 0, 0], ["Zn", "1b", 0.5, 0.5, 0.5]], "relaxed_in": "r²SCAN", "starting_structure": "a measured one from the Crystallography Open Database"}, "ground_state": {"method": "r²SCAN", "program": "our DFT code", "energy_above_hull_meV_per_atom": 0, "magnetic_order_without_4f_moments": "none"}, "run_times": {"this_property": ["Our DFT code, r²SCAN single point with Bader charges (2 atoms, 4,394 k-points): 7 s on 4 vCPUs (AMD EPYC)."]}}